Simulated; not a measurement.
{"step": "CH3CH2C* → CH3CHC* + H*", "face": "δ-Ni₂Si(100)", "about": "Part of a network of reactions for the thermal atomic layer deposition of Ni2Si on itself. The slab was cut from the crystal at rev-vdW-DF2's lattice (a = 5.016, b = 3.715, c = 7.040 Å), and is 6.9 Å thick, with its lowest 44% of atoms held and Ni outermost. In rev-vdW-DF2 it had the lowest surface energy, by only 1 to 3%, of 57 endings of 9 low-index faces that aren't polar, each in its smallest cell, at chemical potentials midway between those of the film's equilibria with its two neighbouring solids. In rev-vdW-DF2's tests of this slab with Cl, CO and an adatom, a finer k-mesh than the energies' moved an energy of adsorption by up to 0.007 eV (0.5%), a wider cell (where the site was the same) by 0.009 eV (0.7%), and more held layers by 0.07 eV (5.0%), where the percentages are of those energies' mean size. The film is taken to be this form of the crystal, though it may grow in another, or be amorphous.", "method": "Plane-wave PAW DFT in our DFT code. rev-vdW-DF2 made the structures and vibrations, from starts that learned potentials proposed, and r²SCAN+rVV10, optB88-vdW and RPBE are single points on those structures. optB88-vdW is close kin to rev-vdW-DF2, so their agreement shows little, and RPBE has no dispersion, so it binds large fragments too weakly. A star marks what is adsorbed. Each fragment is alone in its cell on a clean face, where a film that grows is crowded and rough. Energies are electronic, with no zero-point energy unless they say so. The slab is Ni48Si24, with its lowest 32 atoms held, in a cell of 1.05 nm² by 25 Å, with a dipole correction. Its k-mesh is 2×2 shifted for structures and 3×3 for energies, which are extrapolated from a Gaussian smearing of 0.2 eV. Each energy had a search for lower electronic states. rev-vdW-DF2's also tested for a magnet, and the other methods have spin only where it found one. Wavenumbers are with the slab held still, so by the reduced mass the stretch of a bond to one of its atoms is too low, by up to about half where that atom is much the lighter. Reactants and products are each at their lowest found, and apart, from runs that aren't among those timed here. Atoms count as bonded within 1.22 times the sum of their covalent radii plus 0.1 Å, and hollows of different stacking aren't told apart.", "search": "The learned potential PET-MAD began 18 scans and 40 guesses with the bonds half made, and refined the lowest, which it also tried at 24 other places. Another learned potential climbed from 32 copies of the lowest tops. DFT tried 2 of the lowest paths, and a lower one may exist. Moves between sites and conformers are taken to be faster than the step. One calculator jumped between all these structures, which is the likely cause of any warning on its trajectory's energy.", "known_errors": ["Against 15 barriers of small molecules on Ru, Rh, Ir and NiAl, derived from measurements (three are those of functionals that match molecular beams, one of them RPBE), the mean absolute error was 0.41 eV (46% of the mean size) in rev-vdW-DF2, 0.50 (55%) in r²SCAN+rVV10, 0.35 (39%) in optB88-vdW and 0.16 (18%) in RPBE. On average rev-vdW-DF2 put the 7 from the gas 0.56 eV (77%) too low, the 5 splittings on the surface 0.29 eV (31%) too low and the 3 recombinations 0.28 eV (22%) too high. In rev-vdW-DF2, 29 differences between them of over 0.2 eV (0.87 on average) were 58% off, and 86% had the right sign. So rev-vdW-DF2 missed our pass mark (0.2 eV and 25%, with differences under 50% off and 85% right in sign). RPBE met it. Trends between faces are barely tested. No measured case had a halogen, a precursor or a large ligand, or was on Mo or a silicide.", "A random 162 steps were searched again on PET-MAD alone, about three times as hard and from another seed. In rev-vdW-DF2 its top was over 0.1 eV lower (about 14% of a typical barrier) in 24, and that much higher in 11. Only 10 of the lower ones were converged saddles that lead to the products, and those were at most 0.5 eV lower.", "As a test of the program alone, VASP made r²SCAN+rVV10 single points on the same structures for 1099 steps of smaller fragments without spin. Its barriers differed from our DFT code's by a mean 0.004 eV (0.6% of their mean size), and by at most 0.03."], "outcome": "The top is a saddle that was converged on DFT's forces, with a negative curvature along its mode. DFT relaxations from its two sides gave the structures before and after it. Those could stop at 0.05 eV/Å, so either may be a shelf and no true minimum.", "top_above_the_reactants_eV": {"rev-vdW-DF2": 0.38, "r²SCAN+rVV10": 0.4, "optB88-vdW": 0.41, "RPBE": 0.41, "range": "0.03 eV, 7% of their mean size (0.03 eV without RPBE)"}, "reaction_energy_eV": {"rev-vdW-DF2": -0.02, "r²SCAN+rVV10": 0.02, "optB88-vdW": 0.0, "RPBE": -0.07, "range": "0.09 eV, of values near zero (0.04 eV without RPBE)", "signs": "too near zero to tell"}, "rates": {"about": "By transition-state theory, at kT/h over the highest in free energy of the top and the two sides, with no tunnelling, diffusion or count of equivalent paths. Where two fragments meet, a constant is per site, and is to be multiplied by both coverages. The adsorbate's atoms vibrate harmonically on a rigid slab, with imaginary modes and those under 50 cm⁻¹ raised to that, which understates the entropy of what is loosely bound.", "°C": [200, 300, 400], "forward": {"rev-vdW-DF2_zero_point_change_to_the_top_eV": -0.12, "rev-vdW-DF2_prefactor_over_the_top_at_300_°C_per_s": "9.7e+12", "log10_rate_constant_per_s": {"rev-vdW-DF2": [10.2, 10.7, 11.1], "r²SCAN+rVV10": [9.9, 10.5, 11.0], "optB88-vdW": [9.8, 10.4, 10.9], "RPBE": [9.8, 10.4, 10.8], "range": [0.4, 0.3, 0.3], "range_without_RPBE": [0.4, 0.3, 0.2]}}, "backward": {"rev-vdW-DF2_zero_point_change_to_the_top_eV": 0.01, "rev-vdW-DF2_prefactor_over_the_top_at_300_°C_per_s": "3.9e+12", "log10_rate_constant_per_s": {"rev-vdW-DF2": [8.2, 9.0, 9.5], "r²SCAN+rVV10": [8.5, 9.2, 9.7], "optB88-vdW": [8.1, 8.9, 9.4], "RPBE": [7.3, 8.2, 8.9], "range": [1.2, 1.0, 0.8], "range_without_RPBE": [0.4, 0.3, 0.3]}}}, "in_rev-vdW-DF2": {"apart": {"CH3CH2C*": "C to 3 Ni and 1 Si; C to 1 Ni; H to 1 Ni", "CH3CHC*": "C to 3 Ni and 1 Si; C to 1 Ni", "H*": "H to 2 Ni"}, "along_the_path": {"before": {"eV_against_the_top_on_the_structures_mesh": -0.38, "parting_C2–H4_Å": 1.17, "bonded": "C to 3 Ni and 1 Si; C to 1 Ni; H to 1 Ni"}, "top": {"eV_against_the_top_on_the_structures_mesh": 0.0, "parting_C2–H4_Å": 1.78, "bonded": "C to 3 Ni and 1 Si; C to 1 Ni; H to 1 Ni"}, "after": {"eV_against_the_top_on_the_structures_mesh": -0.1, "parting_C2–H4_Å": 2.59, "bonded": "C to 3 Ni and 1 Si; C to 1 Ni; H to 1 Ni"}}, "at_the_top": {"bonds_to_the_slab_Å": {"C1–Ni(s)": [1.9, 1.98, 2.1], "C1–Si(s)": [1.9], "C2–Ni(s)": [2.06], "H4–Ni(s)": [1.49]}, "own_bonds_Å": {"C1–C2": 1.43, "C2–H3": 1.1, "C2–C5": 1.51, "C5–H6": 1.1, "C5–H7": 1.1, "C5–H8": 1.1}, "bader_charge_e": -0.98, "bader_charges_e": {"C1": -0.99, "C2": -0.03, "H3": 0.05, "H4": -0.08, "C5": 0.04, "H6": 0.01, "H7": 0.02, "H8": 0.02}, "work_function_eV": {"clean": 4.95, "with_it": 4.45}, "d_band_centre_of_the_bonded_atoms_when_clean_eV": -1.52, "largest_move_of_a_slab_atom_Å": 0.3, "wavenumbers_cm-1": "584i 78 127 195 232 319 405 491 499 569 912 954 1033 1059 1188 1316 1354 1430 1432 1895 2934 2992 3001 3023", "structure_Å": "C1 0.00 0.00 0.53; C2 -0.65 0.33 1.76; H3 -1.27 -0.47 2.19; H4 -2.11 1.31 1.47; C5 0.04 1.22 2.77; H6 -0.68 1.61 3.51; H7 0.80 0.64 3.31; H8 0.54 2.06 2.28; Ni(s) -0.81 -0.82 -1.23; Si(s) 0.87 0.94 -0.89; Ni(s) -1.52 1.20 0.10; Ni(s) 1.22 -1.36 0.03"}}, "run_times": ["a search for a fragment's poses with the learned potential PET-MAD (80 atoms): 471 s on 16 vCPUs (AMD EPYC).", "a search for a step's saddles with the learned potential PET-MAD (80 atoms): 819 s on 16 vCPUs (AMD EPYC).", "rev-vdW-DF2 search for a saddle and its ends in our DFT code, with the learned potential PET-MAD choosing the steps (80 atoms): 430 s on 16 vCPUs (AMD EPYC).", "rev-vdW-DF2 relaxation of a slab in our DFT code (72 atoms): 23 s on 16 vCPUs (AMD EPYC).", "rev-vdW-DF2 single point on a slab in our DFT code, with a search for lower electronic states, 3 runs (72 to 80 atoms): 17 to 223 s each on 16 vCPUs (AMD EPYC).", "r²SCAN+rVV10 single point on a slab in our DFT code, with a search for lower electronic states, 2 runs (72 to 80 atoms): 100 to 129 s each on 16 vCPUs (AMD EPYC).", "optB88-vdW single point on a slab in our DFT code, with a search for lower electronic states, 2 runs (72 to 80 atoms): 37 to 41 s each on 16 vCPUs (AMD EPYC).", "RPBE single point on a slab in our DFT code, with a search for lower electronic states, 2 runs (72 to 80 atoms): 30 to 60 s each on 16 vCPUs (AMD EPYC).", "searches for saddles and their ends with a learned potential, and not DFT (80 atoms): 23 s on one shared H100.", "rev-vdW-DF2 force constants of an adsorbate by finite differences in our DFT code, 2 runs (80 atoms): 282 to 419 s each on 16 vCPUs (AMD EPYC)."]}